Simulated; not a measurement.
{"material": "TiN(001) on NiSi₂(111) (fluorite structure)", "family": "metal films on silicides and a germanide", "design": {"metal": "TiN(001)", "substrate": "NiSi2(111)"}, "interface": "TiN(001) on NiSi₂(111) (fluorite structure)", "metal_structure": "rock salt", "model": "A clean film on a clean face, at 0 K. It is strained to a common cell with at least six of its atoms to a layer, and never to a smaller one or a multiple of that, even where the two lattices match, so it usually meets the face at many different sites. The work of adhesion is the work to part them, or twice the metal's surface energy if that is less. The contact angle follows from it by the Young–Dupré equation.", "method": "r²SCAN+rVV10 with PAW at 450 eV, in the DFT code. The learned potential PET-MAD searched for the face's reconstruction and the film's placing, and DFT relaxed the lowest that it found, with the ceramic's lower half held and the film's outer layers rigid. There is no dipole correction. Each material's crystal and surface energy, and an insulator's band edges, were calculated once beforehand, and aren't among this design's timed runs.", "check_against_measurements": {"summary": "No measurement of wetting was found for these crystals, so the values are unchecked. On insulating oxides and halides, the same method's changes were 0.73 J/m² off, against 0.84 for predicting none.", "properties": {}}, "warnings": ["The film is perfectly ordered, and none of its elements is let gather at a face. Its contact angle is only formal."], "work_of_adhesion_J_per_m2": 1.54, "work_to_part_J_per_m2": 1.54, "work_to_part_before_sides_relax_J_per_m2": 2.15, "work_to_part_by_PET_MAD_J_per_m2": 0.9, "given_back_as_sides_relax_J_per_m2": {"film": 0.51, "ceramic": 0.09}, "contact_angle_degrees": 98, "metal_surface_energy_J_per_m2": 1.78, "ceramic_surface_energy_mean_of_both_faces_J_per_m2": 1.33, "first_layer_above_highest_ceramic_atom_angstrom": 2.13, "first_layer_to_nearest_ceramic_atom": {"N–Si": {"least_angstrom": 1.93, "mean_angstrom": 2.8, "film_atoms": 13, "film_atoms_near_the_least": 2, "near_means_within_angstrom": 0.35}, "N–Ni": {"least_angstrom": 3.32, "mean_angstrom": 3.48, "film_atoms": 13, "film_atoms_near_the_least": 12, "near_means_within_angstrom": 0.35}, "Ti–Si": {"least_angstrom": 2.6, "mean_angstrom": 2.77, "film_atoms": 13, "film_atoms_near_the_least": 11, "near_means_within_angstrom": 0.35}, "Ti–Ni": {"least_angstrom": 2.88, "mean_angstrom": 3.41, "film_atoms": 13, "film_atoms_near_the_least": 3, "near_means_within_angstrom": 0.35}}, "in_the_top_angstrom_of_a_cell_of_the_bare_face": "1 Si and 1 Ni", "area_angstrom2": 112.6, "film_principal_strains": [0.0438, -0.07], "angle_as_laid_between_film_shortest_in_plane_bond_and_face_shortest_repeat_degrees": 10.9, "k_mesh": [4, 2, 1], "crystals": ["NiSi₂ is indexed in Fm-3m, with a = 5.376 Å, as DFT relaxed it. It started from the Crystallography Open Database's entry 1537763, which PET-MAD relaxed first."], "structure_relaxed_by_PET_MAD": {"cell_angstrom": [[5.702, 3.292, 0.0], [-11.405, 13.169, 0.0], [0.0, 0.0, 27.496]], "elements": ["Si", "Si", "Si", "Si", "Si", "Si", "Si", "Si", "Si", "Ni", "Ni", "Ni", "Ni", "Ni", "Ni", "Ni", "Ni", "Ni", "Si", "Si", "Si", "Si", "Si", "Si", "Si", "Si", "Si", "Si", "Si", "Si", "Si", "Si", "Si", "Si", "Si", "Si", "Ni", "Ni", "Ni", "Ni", "Ni", "Ni", "Ni", "Ni", "Ni", "Si", "Si", "Si", "Si", "Si", "Si", "Si", "Si", "Si", "Si", "Si", "Si", "Si", "Si", "Si", "Si", "Si", "Si", "Ni", "Ni", "Ni", "Ni", "Ni", "Ni", "Ni", "Ni", "Ni", "Si", "Si", "Si", "Si", "Si", "Si", "Si", "Si", "Si", "Ti", "Ti", "Ti", "Ti", "Ti", "Ti", "Ti", "Ti", "Ti", "Ti", "Ti", "Ti", "Ti", "N", "N", "N", "N", "N", "N", "N", "N", "N", "N", "N", "N", "N", "Ti", "Ti", "Ti", "Ti", "Ti", "Ti", "Ti", "Ti", "Ti", "Ti", "Ti", "Ti", "Ti", "N", "N", "N", "N", "N", "N", "N", "N", "N", "N", "N", "N", "N", "Ti", "Ti", "Ti", "Ti", "Ti", "Ti", "Ti", "Ti", "Ti", "Ti", "Ti", "Ti", "Ti", "N", "N", "N", "N", "N", "N", "N", "N", "N", "N", "N", "N", "N", "Ti", "Ti", "Ti", "Ti", "Ti", "Ti", "Ti", "Ti", "Ti", "Ti", "Ti", "Ti", "Ti", "N", "N", "N", "N", "N", "N", "N", "N", "N", "N", "N", "N", "N"], "positions_angstrom": [[-9.514, 12.066, 5.5], [-1.911, 12.066, 5.5], [-5.712, 12.066, 5.5], [-0.01, 8.774, 5.5], [-3.812, 8.774, 5.5], [1.891, 5.482, 5.5], [-1.911, 5.482, 5.5], [3.792, 2.19, 5.5], [-0.01, 2.19, 5.5], [-5.709, 14.263, 6.205], [-3.808, 10.971, 6.205], [-7.61, 10.971, 6.205], [-1.907, 7.679, 6.205], [-5.709, 7.679, 6.205], [-0.006, 4.386, 6.205], [1.894, 7.679, 6.205], [1.894, 1.094, 6.205], [3.795, 4.387, 6.205], [-7.609, 13.166, 6.907], [-5.708, 9.874, 6.907], [-3.808, 13.166, 6.907], [-3.808, 6.582, 6.907], [-1.907, 9.874, 6.907], [-1.907, 3.289, 6.907], [-0.006, 6.582, 6.907], [5.696, 3.289, 6.907], [1.895, 3.289, 6.907], [-5.705, 14.265, 8.491], [-3.804, 10.973, 8.491], [-7.606, 10.973, 8.491], [-1.903, 7.68, 8.491], [-5.705, 7.68, 8.491], [-0.002, 4.388, 8.491], [1.898, 7.68, 8.491], [1.898, 1.096, 8.491], [3.799, 4.388, 8.491], [-7.603, 13.169, 9.264], [-5.702, 9.877, 9.264], [-3.802, 13.169, 9.264], [-3.802, 6.584, 9.264], [-1.901, 9.877, 9.264], [-1.901, 3.292, 9.264], [0.0, 6.584, 9.264], [0.0, 0.0, 9.264], [1.901, 3.292, 9.264], [-9.507, 12.072, 10.088], [-1.904, 12.086, 9.996], [-5.714, 12.082, 10.087], [-0.004, 8.771, 10.02], [-3.806, 8.783, 9.984], [1.903, 5.482, 9.977], [-1.904, 5.475, 10.016], [-7.586, 15.354, 10.083], [0.005, 2.191, 9.991], [-7.627, 13.172, 11.661], [-5.67, 9.924, 11.658], [-3.83, 13.185, 11.654], [-3.809, 6.567, 11.632], [-1.878, 9.917, 11.627], [-1.876, 3.26, 11.605], [-0.013, 6.544, 11.618], [5.705, 3.315, 11.622], [1.958, 3.284, 11.623], [-9.548, 12.082, 12.41], [-1.89, 12.163, 12.241], [-5.739, 12.122, 12.416], [-0.015, 8.734, 12.313], [-3.773, 8.789, 12.234], [1.921, 5.473, 12.216], [-1.913, 5.426, 12.298], [3.863, 2.168, 12.416], [0.05, 2.212, 12.24], [-5.643, 14.262, 13.403], [-3.732, 10.98, 13.088], [-7.669, 11.027, 13.259], [-1.945, 7.625, 13.084], [-5.714, 7.689, 13.053], [0.048, 4.39, 13.068], [1.896, 7.64, 13.075], [1.891, 1.127, 13.144], [3.848, 4.412, 13.09], [-6.601, 12.608, 15.592], [-7.249, 15.49, 15.375], [-2.684, 7.374, 15.647], [-3.145, 10.137, 15.631], [-3.514, 12.838, 15.657], [-9.766, 12.465, 15.307], [1.122, 2.025, 15.564], [0.767, 4.809, 15.618], [0.372, 7.63, 15.568], [-5.765, 7.1, 15.657], [-6.14, 9.822, 15.712], [3.804, 5.063, 15.66], [-2.302, 4.587, 15.52], [-8.374, 13.861, 15.647], [2.461, 3.521, 15.631], [-4.436, 8.628, 15.692], [-4.896, 11.402, 15.686], [-5.348, 14.157, 15.303], [-0.143, 0.456, 15.634], [-0.587, 3.27, 15.657], [-0.95, 6.094, 15.664], [-1.381, 8.906, 15.669], [-1.806, 11.652, 15.711], [-7.87, 11.067, 15.078], [2.107, 6.309, 15.668], [-4.021, 5.875, 15.653], [-7.989, 11.156, 17.863], [-8.421, 13.893, 17.691], [-4.015, 5.822, 17.756], [-4.447, 8.608, 17.787], [-4.911, 11.42, 17.768], [-5.353, 14.188, 17.75], [-0.087, 0.46, 17.714], [-0.544, 3.275, 17.762], [-0.957, 6.073, 17.744], [-1.378, 8.866, 17.774], [-1.844, 11.663, 17.777], [2.531, 3.511, 17.75], [2.101, 6.325, 17.756], [-6.666, 12.654, 17.678], [-7.117, 15.422, 17.679], [-2.696, 7.347, 17.742], [-3.146, 10.139, 17.744], [-3.581, 12.932, 17.702], [-9.736, 12.384, 17.656], [1.217, 1.993, 17.697], [0.779, 4.795, 17.728], [0.366, 7.597, 17.703], [-5.773, 7.099, 17.756], [-6.215, 9.883, 17.747], [3.849, 5.036, 17.74], [-2.282, 4.554, 17.7], [-6.663, 12.655, 19.884], [-7.102, 15.441, 19.884], [-2.716, 7.337, 19.884], [-3.154, 10.122, 19.884], [-3.593, 12.908, 19.884], [-9.734, 12.402, 19.884], [1.232, 2.018, 19.884], [0.794, 4.804, 19.884], [0.355, 7.59, 19.884], [-5.786, 7.083, 19.884], [-6.225, 9.869, 19.884], [3.864, 5.057, 19.884], [-2.277, 4.551, 19.884], [-8.418, 13.921, 19.884], [2.548, 3.538, 19.884], [-4.47, 8.603, 19.884], [-4.909, 11.389, 19.884], [-5.347, 14.174, 19.884], [-0.084, 0.499, 19.884], [-0.522, 3.285, 19.884], [-0.961, 6.07, 19.884], [-1.4, 8.856, 19.884], [-1.838, 11.642, 19.884], [-7.979, 11.135, 19.884], [2.11, 6.324, 19.884], [-4.031, 5.817, 19.884], [-7.979, 11.135, 21.996], [-8.418, 13.921, 21.996], [-4.031, 5.817, 21.996], [-4.47, 8.603, 21.996], [-4.909, 11.389, 21.996], [-5.347, 14.174, 21.996], [-0.084, 0.499, 21.996], [-0.522, 3.285, 21.996], [-0.961, 6.07, 21.996], [-1.4, 8.856, 21.996], [-1.838, 11.642, 21.996], [2.548, 3.538, 21.996], [2.11, 6.324, 21.996], [-6.663, 12.655, 21.996], [-7.102, 15.441, 21.996], [-2.716, 7.337, 21.996], [-3.154, 10.122, 21.996], [-3.593, 12.908, 21.996], [-9.734, 12.402, 21.996], [1.232, 2.018, 21.996], [0.794, 4.804, 21.996], [0.355, 7.59, 21.996], [-5.786, 7.083, 21.996], [-6.225, 9.869, 21.996], [3.864, 5.057, 21.996], [-2.277, 4.551, 21.996]]}, "structure_relaxed_by_DFT": {"cell_angstrom": [[5.702, 3.292, 0.0], [-11.405, 13.169, 0.0], [0.0, 0.0, 27.496]], "elements": ["Si", "Si", "Si", "Si", "Si", "Si", "Si", "Si", "Si", "Ni", "Ni", "Ni", "Ni", "Ni", "Ni", "Ni", "Ni", "Ni", "Si", "Si", "Si", "Si", "Si", "Si", "Si", "Si", "Si", "Si", "Si", "Si", "Si", "Si", "Si", "Si", "Si", "Si", "Ni", "Ni", "Ni", "Ni", "Ni", "Ni", "Ni", "Ni", "Ni", "Si", "Si", "Si", "Si", "Si", "Si", "Si", "Si", "Si", "Si", "Si", "Si", "Si", "Si", "Si", "Si", "Si", "Si", "Ni", "Ni", "Ni", "Ni", "Ni", "Ni", "Ni", "Ni", "Ni", "Si", "Si", "Si", "Si", "Si", "Si", "Si", "Si", "Si", "Ti", "Ti", "Ti", "Ti", "Ti", "Ti", "Ti", "Ti", "Ti", "Ti", "Ti", "Ti", "Ti", "N", "N", "N", "N", "N", "N", "N", "N", "N", "N", "N", "N", "N", "Ti", "Ti", "Ti", "Ti", "Ti", "Ti", "Ti", "Ti", "Ti", "Ti", "Ti", "Ti", "Ti", "N", "N", "N", "N", "N", "N", "N", "N", "N", "N", "N", "N", "N", "Ti", "Ti", "Ti", "Ti", "Ti", "Ti", "Ti", "Ti", "Ti", "Ti", "Ti", "Ti", "Ti", "N", "N", "N", "N", "N", "N", "N", "N", "N", "N", "N", "N", "N", "Ti", "Ti", "Ti", "Ti", "Ti", "Ti", "Ti", "Ti", "Ti", "Ti", "Ti", "Ti", "Ti", "N", "N", "N", "N", "N", "N", "N", "N", "N", "N", "N", "N", "N"], "positions_angstrom": [[-9.514, 12.066, 5.5], [-1.911, 12.066, 5.5], [-5.712, 12.066, 5.5], [-0.01, 8.774, 5.5], [-3.812, 8.774, 5.5], [1.891, 5.482, 5.5], [-1.911, 5.482, 5.5], [3.792, 2.19, 5.5], [-0.01, 2.19, 5.5], [-5.709, 14.263, 6.205], [-3.808, 10.971, 6.205], [-7.61, 10.971, 6.205], [-1.907, 7.679, 6.205], [-5.709, 7.679, 6.205], [-0.006, 4.386, 6.205], [1.894, 7.679, 6.205], [1.894, 1.094, 6.205], [3.795, 4.387, 6.205], [-7.609, 13.166, 6.907], [-5.708, 9.874, 6.907], [-3.808, 13.166, 6.907], [-3.808, 6.582, 6.907], [-1.907, 9.874, 6.907], [-1.907, 3.289, 6.907], [-0.006, 6.582, 6.907], [5.696, 3.289, 6.907], [1.895, 3.289, 6.907], [-5.705, 14.265, 8.491], [-3.804, 10.973, 8.491], [-7.606, 10.973, 8.491], [-1.903, 7.68, 8.491], [-5.705, 7.68, 8.491], [-0.002, 4.388, 8.491], [1.898, 7.68, 8.491], [1.898, 1.096, 8.491], [3.799, 4.388, 8.491], [-7.603, 13.169, 9.264], [-5.702, 9.877, 9.264], [-3.802, 13.169, 9.264], [-3.802, 6.584, 9.264], [-1.901, 9.877, 9.264], [-1.901, 3.292, 9.264], [0.0, 6.584, 9.264], [0.0, 0.0, 9.264], [1.901, 3.292, 9.264], [-9.505, 12.065, 10.1], [-1.907, 12.104, 10.042], [-5.72, 12.085, 10.114], [-0.001, 8.778, 10.037], [-3.806, 8.788, 10.008], [1.899, 5.483, 9.994], [-1.907, 5.482, 10.034], [-7.586, 15.346, 10.082], [0.003, 2.191, 10.005], [-7.635, 13.161, 11.635], [-5.722, 9.944, 11.644], [-3.866, 13.199, 11.653], [-3.817, 6.59, 11.62], [-1.894, 9.944, 11.632], [-1.89, 3.268, 11.604], [-0.026, 6.565, 11.61], [5.71, 3.285, 11.616], [1.948, 3.274, 11.606], [-9.533, 12.074, 12.431], [-1.937, 12.202, 12.304], [-5.783, 12.121, 12.456], [-0.014, 8.767, 12.313], [-3.798, 8.828, 12.249], [1.903, 5.467, 12.232], [-1.931, 5.444, 12.305], [3.866, 2.151, 12.399], [0.044, 2.188, 12.255], [-5.648, 14.264, 13.34], [-3.791, 11.004, 13.044], [-7.692, 11.024, 13.345], [-1.932, 7.668, 13.001], [-5.736, 7.724, 12.992], [0.015, 4.389, 12.983], [1.881, 7.653, 13.031], [1.904, 1.105, 13.068], [3.829, 4.39, 12.992], [-6.563, 12.559, 15.432], [-7.228, 15.468, 15.316], [-2.682, 7.318, 15.501], [-3.116, 10.055, 15.473], [-3.469, 12.748, 15.48], [-9.779, 12.456, 15.274], [1.153, 2.015, 15.431], [0.812, 4.767, 15.495], [0.39, 7.579, 15.421], [-5.744, 7.033, 15.514], [-6.113, 9.747, 15.525], [3.85, 5.029, 15.517], [-2.261, 4.533, 15.461], [-8.346, 13.841, 15.52], [2.486, 3.499, 15.502], [-4.406, 8.552, 15.571], [-4.897, 11.325, 15.554], [-5.322, 14.137, 15.241], [-0.116, 0.447, 15.509], [-0.563, 3.251, 15.523], [-0.921, 6.055, 15.533], [-1.354, 8.843, 15.541], [-1.793, 11.575, 15.584], [-7.932, 11.065, 15.267], [2.133, 6.278, 15.54], [-3.995, 5.815, 15.531], [-7.962, 11.106, 17.518], [-8.403, 13.865, 17.538], [-3.993, 5.77, 17.605], [-4.428, 8.56, 17.632], [-4.884, 11.363, 17.602], [-5.346, 14.149, 17.484], [-0.059, 0.432, 17.582], [-0.522, 3.249, 17.604], [-0.935, 6.039, 17.59], [-1.356, 8.807, 17.617], [-1.817, 11.602, 17.628], [2.568, 3.473, 17.595], [2.115, 6.295, 17.596], [-6.633, 12.614, 17.548], [-7.092, 15.389, 17.534], [-2.678, 7.3, 17.599], [-3.125, 10.083, 17.595], [-3.566, 12.874, 17.543], [-9.718, 12.352, 17.508], [1.237, 1.967, 17.562], [0.805, 4.76, 17.595], [0.388, 7.552, 17.567], [-5.752, 7.045, 17.612], [-6.195, 9.827, 17.574], [3.87, 5.009, 17.6], [-2.256, 4.514, 17.571], [-6.642, 12.614, 19.727], [-7.08, 15.4, 19.727], [-2.694, 7.296, 19.727], [-3.132, 10.081, 19.727], [-3.571, 12.867, 19.727], [-9.712, 12.36, 19.727], [1.254, 1.977, 19.727], [0.816, 4.763, 19.727], [0.377, 7.549, 19.727], [-5.764, 7.042, 19.727], [-6.203, 9.828, 19.727], [3.886, 5.016, 19.727], [-2.255, 4.51, 19.727], [-8.396, 13.88, 19.727], [2.57, 3.497, 19.727], [-4.448, 8.562, 19.727], [-4.887, 11.348, 19.727], [-5.326, 14.133, 19.727], [-0.062, 0.458, 19.727], [-0.5, 3.244, 19.727], [-0.939, 6.029, 19.727], [-1.378, 8.815, 19.727], [-1.816, 11.601, 19.727], [-7.957, 11.094, 19.727], [2.131, 6.282, 19.727], [-4.01, 5.776, 19.727], [-7.957, 11.094, 21.84], [-8.396, 13.88, 21.84], [-4.01, 5.776, 21.84], [-4.448, 8.562, 21.84], [-4.887, 11.348, 21.84], [-5.326, 14.133, 21.84], [-0.062, 0.458, 21.84], [-0.5, 3.244, 21.84], [-0.939, 6.029, 21.84], [-1.378, 8.815, 21.84], [-1.816, 11.601, 21.84], [2.57, 3.497, 21.84], [2.131, 6.282, 21.84], [-6.642, 12.614, 21.84], [-7.08, 15.4, 21.84], [-2.694, 7.296, 21.84], [-3.132, 10.081, 21.84], [-3.571, 12.867, 21.84], [-9.712, 12.36, 21.84], [1.254, 1.977, 21.84], [0.816, 4.763, 21.84], [0.377, 7.549, 21.84], [-5.764, 7.042, 21.84], [-6.203, 9.828, 21.84], [3.886, 5.016, 21.84], [-2.255, 4.51, 21.84]]}, "notes_on_the_results": {"warnings": ["The ceramic's top, from which the height is taken, is at its highest Si, and 0.32 Å above the bare face's. Of the atoms in its outer 1 Å, 2 of 9 Si have risen by 0.31 to 0.32 Å and 2 of 9 Ni have risen by 0.11 to 0.13 Å. The rest have kept their heights within 0.1 Å."]}, "run_times": ["search of a film's placings with PET-MAD (185 atoms): 202 s on 16 vCPUs (AMD EPYC).", "r²SCAN+rVV10 relaxation of a slab, 5 runs (81 to 185 atoms): 66 to 1,151 s each on 16 vCPUs (AMD EPYC)."]}